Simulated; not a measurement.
{"formula": "NiRhPdAl", "space_group": "F-43m", "property": "Bader charges", "method": {"name": "r²SCAN, with Bader's analysis of the density", "program": "our DFT code", "known_error": "In our tests on over 100 crystals, our DFT code's and VASP's mean charges of an element differed by 0.01 e in the median, and by about 0.3 e at most, in perchlorates, where our DFT code's match a calculation with all the electrons."}, "notes": ["A Bader charge is not an oxidation state: in a salt it's usually smaller, and in an alloy it also counts how the atoms share the space.", "Our own script averages the atoms' charges, and gives any maximum of the density on a bond between two like atoms of a non-metal or metalloid to those atoms.", "Electrons between the atoms, as in an electride, count as an atom's unless the density has a maximum there.", "The remaining notes are on the crystal's structure and ground state.", "r²SCAN can give a metal moments that are too large, or that the real one lacks, and can choose the wrong order."], "caution": "The crystal's structure or ground state is in some doubt; see the notes after the results.", "values": {"mean_charges_e": {"Ni": 0.2, "Rh": -1.16, "Pd": -0.99, "Al": 1.95}, "mean_basin_volumes_Å3": {"Ni": 10.7, "Rh": 18.5, "Pd": 17.6, "Al": 5.7}}, "structure": {"cell": {"a": 5.943}, "sites": [["Ni", "4a", 0, 0, 0], ["Rh", "4c", 0.25, 0.25, 0.25], ["Pd", "4d", 0.75, 0.75, 0.75], ["Al", "4b", 0.5, 0.5, 0.5]], "relaxed_in": "r²SCAN", "starting_structure": "a calculated one from the Alexandria database"}, "ground_state": {"method": "r²SCAN", "program": "our DFT code", "energy_above_hull_meV_per_atom": 82, "magnetic_order": "antiferromagnetic", "kind_of_order_is_decided_in_this_method": false}, "notes_on_the_results": {"notes": ["The remaining notes are on the crystal's structure and ground state.", "The magnetic order is undecided, since the lowest states are too close to rank with confidence.", "A non-collinear magnetic order, of which none was calculated, is likely to be lower.", "In its magnetic order, a distortion strains the crystal by up to 1.1%, which is averaged out in the structure that is given."]}, "run_times": {"this_property": ["Our DFT code, r²SCAN single point with Bader charges (16 atoms, 1,024 k-points, spin-polarised): 2.1 min on 16 vCPUs (AMD EPYC)."]}}